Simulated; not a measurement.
{"formula": "C10H13N3O6", "space_group": "P1", "property": "spin–orbit splittings at the band edges", "method": {"name": "r²SCAN with spin–orbit coupling", "program": "dft", "known_error": "In our tests on 11 semiconductors with no atom heavier than tellurium, r²SCAN's split-off energies were typically 5% under the measured ones (in Carrier and Wei, arXiv:cond-mat/0403409), while its gaps are usually too narrow, and its spin splittings have had only one test against measurement (Sakano et al., arXiv:1205.3005)."}, "notes": ["The bands, and so the gap, were made self-consistent with spin–orbit coupling, with no atom moved.", "Coordinates of k are in the reciprocal axes of the conventional cell.", "The remaining notes are on the crystal's structure and ground state.", "In a crystal of molecules, the gap in r²SCAN+rVV10 was typically 35 to 45% narrower than by G₀W₀ in our tests."], "structure": {"cell": {"a": 5.363, "b": 9.218, "c": 12.058, "alpha": 108.34, "beta": 99.7, "gamma": 98.58}, "sites": [["C", "1a", 0, 0, 0], ["C", "1a", -0.0067, 0.0083, 0.793], ["C", "1a", 0.1581, 0.1273, 0.6802], ["C", "1a", 0.164, 0.9276, 0.7419], ["C", "1a", 0.1873, 0.8872, 0.9945], ["C", "1a", 0.3465, 0.5188, 0.2911], ["C", "1a", 0.3629, 0.721, 0.2316], ["C", "1a", 0.5254, 0.6343, 0.18], ["C", "1a", 0.5951, 0.0265, 0.4644], ["C", "1a", 0.62, 0.5398, 0.9731], ["C", "1a", 0.6646, 0.5422, 0.6433], ["C", "1a", 0.6875, 0.6649, 0.0984], ["C", "1a", 0.6919, 0.3857, 0.9761], ["C", "1a", 0.694, 0.2115, 0.2794], ["C", "1a", 0.7093, 0.6228, 0.5708], ["C", "1a", 0.8021, 0.0311, 0.3973], ["C", "1a", 0.8094, 0.4334, 0.6816], ["C", "1a", 0.8429, 0.1072, 0.3215], ["C", "1a", 0.8355, 0.9803, 0.8775], ["C", "1a", 0.9159, 0.6272, 0.5036], ["H", "1a", 0.0364, 0.2444, 0.0577], ["H", "1a", 0.0737, 0.492, 0.5794], ["H", "1a", 0.1247, 0.6804, 0.3541], ["H", "1a", 0.1965, 0.2086, 0.6348], ["H", "1a", 0.22, 0.8239, 0.7511], ["H", "1a", 0.2402, 0.1809, 0.1478], ["H", "1a", 0.2988, 0.1868, 0.0185], ["H", "1a", 0.2203, 0.4565, 0.9547], ["H", "1a", 0.2756, 0.6185, 0.9209], ["H", "1a", 0.2979, 0.4378, 0.3355], ["H", "1a", 0.3055, 0.4457, 0.827], ["H", "1a", 0.3196, 0.8278, 0.2228], ["H", "1a", 0.3934, 0.9741, 0.6186], ["H", "1a", 0.4338, 0.1582, 0.387], ["H", "1a", 0.4942, 0.5532, 0.6801], ["H", "1a", 0.6215, 0.4222, 0.2061], ["H", "1a", 0.5763, 0.6952, 0.554], ["H", "1a", 0.6618, 0.7767, 0.0903], ["H", "1a", 0.7336, 0.584, 0.9192], ["H", "1a", 0.7014, 0.0595, 0.8901], ["H", "1a", 0.7224, 0.86, 0.8407], ["H", "1a", 0.8919, 0.6737, 0.1349], ["H", "1a", 0.8658, 0.9791, 0.0552], ["H", "1a", 0.8791, 0.2141, 0.7653], ["H", "1a", 0.9384, 0.9617, 0.4165], ["H", "1a", 1.0134, 0.0954, 0.285], ["O", "1a", 0.033, 0.424, 0.6588], ["O", "1a", 0.0972, 0.5498, 0.5147], ["O", "1a", 0.0991, 0.7496, 0.92], ["O", "1a", 0.4054, 0.9401, 0.064], ["O", "1a", 0.4112, 0.1018, 0.4519], ["O", "1a", 0.4736, 0.2243, 0.3053], ["O", "1a", 0.5124, 0.2685, 0.9481], ["O", "1a", 0.6015, 0.9499, 0.532], ["O", "1a", 0.7043, 0.3565, 0.7362], ["O", "1a", 0.7931, 0.2835, 0.2203], ["O", "1a", 0.9111, 0.7049, 0.4367], ["O", "1a", 0.9308, 0.3928, 0.0097], ["N", "1a", -0.0044, 0.1328, 0.7528], ["N", "1a", 0.1521, 0.1634, 0.0607], ["N", "1a", 0.2553, 0.647, 0.3001], ["N", "1a", 0.2629, 0.0043, 0.673], ["N", "1a", 0.3413, 0.5134, 0.9158], ["N", "1a", 0.5093, 0.5074, 0.2182]], "relaxed_in": "r²SCAN+rVV10", "starting_structure": "a measured one from the Crystallography Open Database"}, "values": {"r²SCAN_gap_without_the_coupling_eV": 2.8, "r²SCAN_gap_with_the_coupling_eV": 2.8, "valence_top_at": "near k = (0.21, 0.29, −0.04)", "conduction_bottom_at": "zone-boundary point k = (0.5, −0.5, 0)", "valence_spin_splitting_meV": 1, "conduction_spin_splitting_meV": 0, "conduction_spin_splitting_coefficient_α_eV_Å": "under 0.05"}, "ground_state": {"method": "r²SCAN+rVV10", "program": "dft", "energy_above_hull_meV_per_atom": 173, "magnetic_order": "none"}, "notes_on_the_results": {"notes": ["Without the coupling, neither edge is a threefold level that lies clear of the other bands, so no split-off energy is given.", "Spins at the valence edge: the band's two branches lie 1.4 meV apart. The edge is a valley away from the k-points at which time reversal makes them meet, so it has no linear coefficient.", "Spins at the conduction edge: the band's two branches lie within 1 meV of each other. Near the zone-boundary point k = (0.5, −0.5, 0) they have no splitting that is linear in k, or one with a coefficient under 0.05 eV Å.", "The remaining notes are on the crystal's structure and ground state.", "Its volume ends 6% smaller than in the measured structure from which it began. The calculation leaves out thermal and zero-point expansion."]}, "run_times": {"this_property": ["r²SCAN single point, 2 runs (64 atoms): 15 s (24 k-points) and 49 s (84 k-points) on 16 vCPUs.", "r²SCAN single point with band energies, 3 runs (64 atoms, 24 k-points): from 17 s (bands at 38 k-points) to 48 s (bands at 108 k-points) on 16 vCPUs, summing to 1.8 min.", "r²SCAN+SOC single point with band energies (64 atoms, 24 k-points, with a search for the band edges over many further k-points): 3.3 min on 16 vCPUs (Intel Xeon).", "Together these used 98 vCPU-minutes."]}}